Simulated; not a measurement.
{"formula": "CoPt3", "space_group": "P-6m2", "property": "orbital make-up of the electronic states", "method": {"name": "r²SCAN, with Löwdin's projections of the states", "program": "our DFT code", "known_error": "In our tests on 61 crystals, our DFT code and VASP agreed within 0.05 eV on a centre and 1 point on a share nine times in ten, but another choice of orbitals often changes a share by 10 to 60% of itself, and typically moves a centre by 0.1 eV, or by 0.3 for an early metal's d and 0.7 for a metal's p."}, "notes": ["Our DFT code projects the states on free atoms' orbitals, made orthogonal by Löwdin's method, and our own script averages over energy, so counts and shares are approximate.", "A shell's centre is the mean energy of the middle 80% of its filled states, over all its element's atoms, and its marks are the means around their 10% and 90% points. Its count includes its share of the bonds, so a formally empty shell has one too.", "Energies are from the Fermi level, and states are counted down to −12 eV. A shell may have gaps between its marks, so its centre is a mean and needn't be a level. Weight in a distant band can pull a mark far out, and the centre too.", "Densities of states are of both spins, and are converged to about 5%, except beside narrow peaks and in dips. Those at the Fermi level are averaged over about 0.1 eV, so beside a steep edge they take in its tail.", "The rest of the states lies in shells that aren't named, such as most elements' outer s, or in no orbital, as between the atoms. Most metals' empty p shells aren't projected on, so their neighbours' counts and shares take in part of that weight.", "These states are calculated without spin–orbit coupling, which would split Pt 5d.", "The remaining notes are on the crystal's structure and ground state.", "r²SCAN puts the magnetic metals Cr, Fe and Co too low in energy beside many of their compounds, so one that has been made can seem unstable, most of all where that element is among its competing phases.", "r²SCAN can give a metal moments that are too large, or that the real one lacks, and can choose the wrong order."], "values": {"filled_shells": {"Co 3d": {"electrons_per_atom": 7.6, "centre_eV": -3.07, "lower_mark_eV": -5.3, "upper_mark_eV": -0.9}, "Pt 5d": {"electrons_per_atom": 9.0, "centre_eV": -3.56, "lower_mark_eV": -6.2, "upper_mark_eV": -0.9}}, "states_at_the_fermi_level_per_eV_per_atom": 0.99, "mean_states_per_eV_per_atom_in_ranges_from_the_fermi_level": {"−1.5 to 0 eV": 1.17, "−0.3 to 0 eV": 0.94, "0 to 0.3 eV": 0.93, "0 to 1.5 eV": 0.77}, "shares_at_the_fermi_level_percent": {"Pt 5d": 56, "Co 3d": 36, "the rest": 8}, "states_at_the_fermi_level_per_eV_per_atom_of_its_element": {"Co 3d": 1.43, "Pt 5d": 0.74}}, "structure": {"cell": {"a": 2.728, "c": 8.988}, "sites": [["Co", "1a", 0, 0, 0], ["Pt", "1b", 0, 0, 0.5], ["Pt", "2h", "1/3", "2/3", 0.2299]], "relaxed_in": "r²SCAN", "starting_structure": "a calculated one from the Alexandria database"}, "ground_state": {"method": "r²SCAN", "program": "our DFT code", "energy_above_hull_meV_per_atom": 77, "magnetic_order": "ferromagnetic"}, "notes_on_the_results": {"notes": ["Within 1.5 eV of the Fermi level the density of states, per eV and atom and averaged over about 0.1 eV, is highest (1.56) at −1.45 eV. Within 1.5 eV of the Fermi level it is lowest (0.31) at the upper end of that range.", "The remaining notes are on the crystal's structure and ground state.", "The crystal lies 77 meV per atom above another structure of this formula, a measured one (COD 1524398) in space group Pm-3m."]}, "run_times": {"this_property": ["Our DFT code, r²SCAN single point with density of states (4 atoms, 900 k-points, 6,272-point k-mesh for the density of states, spin-polarised): 2.5 min on 4 vCPUs (Intel Xeon)."]}}